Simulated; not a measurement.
{"formula": "Mg2Sb", "space_group": "P4/nmm", "property": "electric field gradients and quadrupole couplings", "method": {"name": "r²SCAN", "program": "dft", "known_error": "In our tests on 74 crystals, 83 quadrupole couplings of various elements lay typically 10% from the measured ones, and within 25% four times in five, though small ones can be far off."}, "notes": ["The gradients are for atoms at rest. Vzz is the tensor's principal value of largest size. A coupling is the size of eQVzz/h, for the isotope's tabulated quadrupole moment Q (Stone, IAEA, INDC(NDS)-0833, 2021). A site's number counts its element's sites in the structure's order.", "Spin–orbit coupling is left out, which can move the gradients at and beside Sb. In our tests it moved some heavy elements' by next to nothing, and Bi's in Bi₂Se₃ by over half."], "caution": "Some of these results are doubtful; see the notes after them.", "structure": {"origin_choice": 2, "cell": {"a": 4.451, "c": 7.244}, "sites": [["Mg", "2a", 0.75, 0.25, 0], ["Mg", "2c", 0.25, 0.25, 0.3308], ["Sb", "2c", 0.25, 0.25, 0.7319]], "relaxed_in": "r²SCAN", "starting_structure": "a calculated one from the Alexandria database"}, "values": {"sites": {"Mg1": {"Vzz_1e21_V_per_m2": 0.1, "asymmetry": 0.0, "isotope": "25Mg", "quadrupole_coupling_size_MHz": 0.488, "highest_NQR_line_MHz": 0.146}, "Mg2": {"Vzz_1e21_V_per_m2": -1.1, "asymmetry": 0.0, "isotope": "25Mg", "quadrupole_coupling_size_MHz": 5.31, "highest_NQR_line_MHz": 1.59}, "Sb": {"Vzz_1e21_V_per_m2": -0.71, "asymmetry": 0.0, "Vzz_axis": "along c (towards a neighbouring Mg)", "isotope": "121Sb", "quadrupole_coupling_size_MHz": 9.31, "highest_NQR_line_MHz": 2.79}}}, "ground_state": {"method": "r²SCAN", "program": "dft", "energy_above_hull_meV_per_atom": 143, "magnetic_order": "none"}, "notes_on_the_results": {"notes": ["At Sb, a coarser mesh of k-points changes the gradient by 21%.", "By Löwdin's projections, Sb's p orbital along the axis of Vzz holds 1.59 electrons, and the two across it 1.58 each on average. These counts move charge from anions to cations, so they compare only between sites with like neighbours, and to about 0.03 electron. In our tests an imbalance of under 0.2 electron followed the gradient poorly.", "At Mg1 and Mg2, a coarser mesh of k-points may change the gradient by up to a quarter, or by 0.04 × 10²¹ V/m² where it is small.", "The remaining notes are on the crystal's structure and ground state.", "Another structure of this formula, one built by analogy in space group I4/mmm, lies 67 meV per atom below the crystal."]}, "run_times": {"this_property": ["r²SCAN single point with electric field gradients (6 atoms, 2,592 k-points): 8 s on 16 vCPUs (Intel Xeon).", "r²SCAN single point with electric field gradients (6 atoms, 1,200 k-points): 20 s on 4 vCPUs (Intel Xeon).", "r²SCAN single point (6 atoms, 640 k-points): 23 s on 4 vCPUs (Intel Xeon).", "Together these used 5.0 vCPU-minutes."]}}